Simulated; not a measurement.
{"formula": "C5H5N5O5", "space_group": "C2/c", "property": "band gap", "method": {"name": "HSE06, without phonons or spin–orbit coupling, but for the values that name the coupling", "program": "dft", "known_error": ""}, "notes": ["HSE06's band edges were sought on its k-mesh, at points where the ground state's bands lie at or near their edges, and where its own levels pointed to a narrower gap. So a place that symmetry doesn't fix is usually taken from those bands, and is only rough.", "Coordinates of k are in the reciprocal axes of the conventional cell."], "structure": {"cell": {"a": 14.058, "b": 7.253, "c": 7.407, "beta": 109.36}, "sites": [["C", "4e", 0, 0.1677, 0.25], ["C", "8f", 0.0726, 0.2633, 0.391], ["C", "8f", 0.0757, 0.4593, 0.3887], ["H", "4e", 0, 0.0186, 0.25], ["H", "8f", 0.1307, 0.2921, 0.9787], ["H", "8f", 0.2005, 0.4787, 0.1145], ["O", "4e", 0, 0.7289, 0.25], ["O", "8f", 0.136, 0.0068, 0.0429], ["O", "8f", 0.2105, 0.2476, 0.6635], ["N", "4e", 0, 0.5484, 0.25], ["N", "8f", 0.1418, 0.4291, 0.0059], ["N", "8f", 0.1435, 0.1619, 0.5399]], "relaxed_in": "r²SCAN+rVV10", "starting_structure": "a measured one from the Crystallography Open Database"}, "values": {"band_gap_eV": 2.26, "gap_type": "indirect", "valence_top_at": "zone-boundary point k = (0.5, 0.5, −0.5)", "conduction_bottom_at": "zone-boundary point k = (1, 0, 0)", "least_direct_gap_eV": 2.33, "least_direct_gap_at": "near k = (1, 0.19, 0)", "band_gap_with_spin_orbit_eV": 2.26}, "ground_state": {"method": "r²SCAN+rVV10", "program": "dft", "energy_above_hull_meV_per_atom": 517, "band_gap_eV": 1.4, "magnetic_order": "none"}, "notes_on_the_results": {"notes": ["Spin–orbit coupling doesn't change the gap in r²SCAN on this structure, and so is taken not to change HSE06's.", "The remaining notes are on the crystal's structure and ground state.", "Its volume ends 6% smaller than in the measured structure from which it began. The calculation leaves out thermal and zero-point expansion.", "The crystal lies 517 meV per atom above another structure of this formula, a measured one (COD 4002212) in space group C2/c too, made of separate C₃H₃O₃N₃ molecules."]}, "run_times": {"this_property": ["HSE06 single point with band energies (40 atoms, 48 k-points, bands at 5 k-points): 49 s on 16 vCPUs (Intel Xeon).", "r²SCAN single point (40 atoms, 30 k-points): 19 s on 4 vCPUs (Intel Xeon).", "r²SCAN single point (40 atoms, 120 k-points): 12 s on 16 vCPUs (Intel Xeon).", "r²SCAN single point with band energies, 2 runs (40 atoms, 30 k-points): 10 s (bands at 30 k-points) and 25 s (bands at 79 k-points) on 16 vCPUs (Intel Xeon).", "r²SCAN+SOC single point with band energies (40 atoms, 30 k-points, with a search for the band edges over many further k-points): 58 s on 16 vCPUs (Intel Xeon).", "Together these used 42 vCPU-minutes.", "Of these, the runs added for a study of the band edges with spin–orbit coupling (methods run: r²SCAN, r²SCAN+SOC) used 29 vCPU-minutes.", "A calculation may also rest on runs that weren't added for it."]}}